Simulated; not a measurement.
{"formula": "LiNiInF6", "space_group": "P4_2nm", "property": "Bader charges", "method": {"name": "r²SCAN+U (U = 2.4 eV on Ni), with Bader's analysis of the density", "program": "our DFT code", "known_error": "In our tests on over 100 crystals, our DFT code's and VASP's mean charges of an element differed by 0.01 e in the median, and by about 0.3 e at most, in perchlorates, where our DFT code's match a calculation with all the electrons."}, "notes": ["A Bader charge is not an oxidation state: in a salt it's usually smaller, and in an alloy it also counts how the atoms share the space.", "Our own script averages the atoms' charges, and gives any maximum of the density on a bond between two like atoms of a non-metal or metalloid to those atoms.", "The remaining notes are on the crystal's structure and ground state.", "In our tests on five chlorides and bromides, the gap in r²SCAN with a U was up to 1.5 eV too narrow. We have tested no fluoride, whose gap may be several eV too narrow.", "r²SCAN+U can choose the wrong magnetic order, or give one to a crystal that really has none."], "values": {"mean_charges_e": {"Li": 0.92, "Ni": 1.51, "In": 2.21, "F": -0.77}, "mean_basin_volumes_Å3": {"Li": 3.0, "Ni": 8.8, "In": 11.2, "F": 13.8}}, "structure": {"cell": {"a": 4.749, "c": 9.387}, "sites": [["Li", "2a", 0, 0, 0], ["Ni", "2a", 0, 0, 0.3312], ["In", "2a", 0, 0, 0.6658], ["F", "4c", 0.1908, 0.1908, 0.1667], ["F", "4c", 0.1976, 0.1976, 0.4938], ["F", "4c", 0.2018, 0.2018, 0.8339]], "relaxed_in": "r²SCAN+U (U = 2.4 eV on Ni)", "starting_structure": "a calculated one from the Alexandria database"}, "ground_state": {"method": "r²SCAN+U", "program": "our DFT code", "energy_above_hull_meV_per_atom": 8, "magnetic_order": "antiferromagnetic"}, "run_times": {"this_property": ["Our DFT code, r²SCAN+U single point with Bader charges (36 atoms, 96 k-points, spin-polarised): 1.8 min on 16 vCPUs (Intel Xeon)."]}}